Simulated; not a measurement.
{"formula": "Zr5RuCu4", "space_group": "P4/mmm", "property": "relaxed structure and formation energy", "method": {"name": "r²SCAN", "program": "dft", "known_error": "On alloys and other crystals with few anions or none in our tests, it missed measured formation enthalpies by 0.05 eV per atom and volumes by 1.5% on average. Its competing phases and elements may have used any of our builds. Put on one zero, their energies agreed within 0.13 meV per atom in nine of ten, but about one magnetic run in fifty ended in another state."}, "notes": ["A learned potential took the relaxation's first steps, and DFT finished it. No distortion of lower symmetry was looked for, except any that an order of spins or orbitals brings, so the crystal may be unstable against one.", "The hull is built from a list of measured and predicted phases of these elements, in the same method. Most of those were relaxed by a learned potential and then loosely by DFT, which in a few left the potential's cell as it was.", "In our tests the cohesive energies of 22 transition metals missed by 0.4 eV per atom on average, and a compound carries its elements' errors in proportion.", "The states at the Fermi level are averaged over about 0.1 eV.", "A label such as Zr1 counts that element's sites, in the structure's order.", "The formation energy is relative to ω-Zr (lower in r²SCAN than its usual form), hcp Ru and fcc Cu.", "Our list of phases has no other structure of this formula, so none was compared.", "r²SCAN can give a metal moments that are too large, or that the real one lacks, and can choose the wrong order."], "caution": "Some of these results are doubtful; see the notes after them.", "structure": {"cell": {"a": 3.262, "c": 16.297}, "sites": [["Zr", "1a", 0, 0, 0], ["Zr", "2g", 0, 0, 0.2008], ["Zr", "2g", 0, 0, 0.4002], ["Ru", "1d", 0.5, 0.5, 0.5], ["Cu", "2h", 0.5, 0.5, 0.0984], ["Cu", "2h", 0.5, 0.5, 0.3026]], "relaxed_in": "r²SCAN", "before_relaxation": {"source": "a calculated one from the Alexandria database", "space_group": "P4/mmm", "cell": {"a": 3.265, "c": 16.525}, "sites": [["Zr", "1a", 0, 0, 0], ["Zr", "2g", 0, 0, 0.2011], ["Zr", "2g", 0, 0, 0.401], ["Ru", "1d", 0.5, 0.5, 0.5], ["Cu", "2h", 0.5, 0.5, 0.1], ["Cu", "2h", 0.5, 0.5, 0.2999]]}}, "values": {"formation_energy_eV_per_atom": -0.229, "energy_above_hull_meV_per_atom": 46, "cohesive_energy_eV_per_atom": 5.26, "band_gap_eV": 0.0, "states_at_fermi_level_per_eV_per_atom": 0.58, "unenhanced_sommerfeld_coefficient_mJ_per_K2_per_mol_of_atoms": 1.36, "density_g_per_cm3": 7.77, "volume_Å3_per_atom": 17.34, "magnetic_order": "ferromagnetic", "kind_of_order_is_decided_in_this_method": false, "net_moment_μB_per_formula_unit": 2.56, "dimensions_of_bonding": 3, "is_polar": false, "nearest_neighbours_Å": {"Zr–Cu": 2.8, "Zr–Ru": 2.82}, "neighbours": {"Zr1": "8 Cu at 2.81 Å and 6 Zr (4 at 3.26 and 2 at 3.27 Å)", "Zr2": "8 Cu (4 at 2.84 and 4 at 2.85 Å) and 6 Zr (1 at 3.25, 4 at 3.26 and 1 at 3.27 Å)", "Zr3": "4 Cu at 2.80 Å, 4 Ru at 2.82 Å and 6 Zr (2 at 3.25 and 4 at 3.26 Å)", "Ru": "8 Zr at 2.82 Å, 2 Cu at 3.22 Å and 4 Ru at 3.26 Å", "Cu1": "8 Zr (4 at 2.81 and 4 at 2.85 Å) and 6 Cu (1 at 3.21, 4 at 3.26 and 1 at 3.33 Å)", "Cu2": "8 Zr (4 at 2.80 and 4 at 2.84 Å), 1 Ru at 3.22 Å and 5 Cu (4 at 3.26 and 1 at 3.33 Å)"}, "lowest_mixture_of_other_formulas": [{"formula": "Zr7Cu10", "space_group": "Cmce", "share_of_atoms": 0.523, "formation_energy_eV_per_atom": -0.183, "structure_is_from": "the Materials Project"}, {"formula": "Zr2Cu", "space_group": "I4/mmm", "share_of_atoms": 0.277, "formation_energy_eV_per_atom": -0.128, "structure_is_from": "the Materials Project"}, {"formula": "ZrRu", "space_group": "Pm-3m", "share_of_atoms": 0.2, "formation_energy_eV_per_atom": -0.72, "structure_is_from": "the Materials Project"}], "energy_above_that_mixture_meV_per_atom": 46}, "notes_on_the_results": {"notes": ["The magnetic order is undecided, since the lowest states are too close to rank with confidence."]}, "run_times": {"relaxation_and_ground_state": ["The learned potential PET-MAD, first guess at the structure, which DFT may not use (10 atoms): 11 s on 4 vCPUs (AMD EPYC).", "r²SCAN single point, 7 runs (10 atoms): from 10 s (50 k-points, spin-polarised) to 38 s (484 k-points, spin-polarised) on 4 vCPUs (AMD EPYC), summing to 2.5 min.", "r²SCAN single point, 6 runs (spin-polarised): from 16 s (20 atoms, 144 k-points, light settings) to 55 s (40 atoms, 108 k-points, light settings) on 16 vCPUs (AMD EPYC), summing to 3.3 min.", "r²SCAN relaxation (10 atoms, 256 k-points, spin-polarised, 6 steps): 19 s on 16 vCPUs (AMD EPYC).", "r²SCAN single point, 6 runs (20 atoms, 144 k-points, spin-polarised, light settings): 32 s to 3.0 min each on 16 vCPUs (AMD EPYC), summing to 9.8 min.", "r²SCAN single point with band energies (10 atoms, 484 k-points, bands at 141 k-points, spin-polarised): 18 s on 16 vCPUs (AMD EPYC).", "Together these used 3.8 vCPU-hours."]}}